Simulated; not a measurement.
{"formula": "Tl3Bi2PuSe6", "space_group": "C2/m", "property": "Bader charges", "method": {"name": "r²SCAN+rVV10, with Bader's analysis of the density", "program": "our DFT code", "known_error": "In our tests on over 100 crystals, our DFT code's and VASP's mean charges of an element differed by 0.01 e in the median, and by about 0.3 e at most, in perchlorates, where our DFT code's match a calculation with all the electrons."}, "notes": ["A Bader charge is not an oxidation state: in a salt it's usually smaller, and in an alloy it also counts how the atoms share the space.", "Our own script averages the atoms' charges, and gives any maximum of the density on a bond between two like atoms of a non-metal or metalloid to those atoms.", "The values leave out spin–orbit coupling.", "The remaining notes are on the crystal's structure and ground state.", "A partly filled 5f shell has several states in r²SCAN, and a calculation can end in one that is up to 0.1 eV per atom above the lowest, with another gap and another ranking of the magnetic orders.", "r²SCAN puts the filled 5f levels of plutonium too high and the empty ones too low, so the real gap may be much wider than r²SCAN's.", "The ground state's band edges weren't searched for again with spin–orbit coupling, so its gap with that may be too wide. The ground state's two gaps alone don't show whether spin–orbit coupling has inverted the bands.", "With spin–orbit coupling a gap in r²SCAN+rVV10 is usually too narrow, unless the bands are inverted, so it needn't be nearer the real one than the gap without.", "r²SCAN+rVV10 can choose the wrong magnetic order, or give one to a crystal that really has none."], "caution": "The crystal's structure or ground state is in some doubt; see the notes after the results.", "structure": {"cell": {"a": 7.385, "b": 12.749, "c": 7.956, "beta": 108.03}, "sites": [["Tl", "2a", 0, 0, 0], ["Tl", "4g", 0, 0.3334, 0], ["Bi", "4h", 0, 0.1668, 0.5], ["Pu", "2d", 0, 0.5, 0.5], ["Se", "4i", 0.2391, 0, 0.7155], ["Se", "8j", 0.2376, 0.3346, 0.7146]], "relaxed_in": "r²SCAN+rVV10", "starting_structure": "a calculated one from the Alexandria database"}, "values": {"mean_charges_e": {"Tl": 0.55, "Bi": 1.15, "Pu": 1.72, "Se": -0.95}, "mean_basin_volumes_Å3": {"Tl": 30.7, "Bi": 23.9, "Pu": 22.0, "Se": 32.4}}, "ground_state": {"method": "r²SCAN+rVV10", "program": "our DFT code", "energy_above_hull_meV_per_atom": 2, "magnetic_order": "antiferromagnetic", "kind_of_order_is_decided_in_this_method": false}, "notes_on_the_results": {"notes": ["The remaining notes are on the crystal's structure and ground state.", "The ground state's moments on plutonium are the spins alone, without the orbital moments that spin–orbit coupling brings. The real moments on plutonium, and their order, may be quite different, or they may vanish.", "The magnetic order is undecided, since the lowest states are too close to rank with confidence. The spins lie 7.4 Å or more apart and hardly couple, so they would be paramagnetic at all but the lowest temperatures."]}, "run_times": {"this_property": ["Our DFT code, r²SCAN+rVV10 single point with Bader charges (24 atoms, 64 k-points, spin-polarised): 3.5 min on 16 vCPUs (Intel Xeon)."]}}